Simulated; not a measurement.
{"formula": "Ba2CuO3", "space_group": "Immm", "property": "surface energy and band edges", "of": {"face": "(1 1 0)", "termination": "half a plane of O, with Ba2CuO2 at 1.39 Å beneath it as cut"}, "method": {"name": "r²SCAN on a slab, with HSE06 for the band edges that are marked so", "program": "dft"}, "notes": ["The cut leaves half of one plane on each side, and a face that ends in a whole plane can have very different values.", "The cut breaks 16.4 Ba–O (2.69 to 2.80 Å) and 2.7 Cu–O (2.05 Å) bonds per nm², for the two new faces together.", "The slab is bare and stoichiometric. A learned potential (PET-OMat) chose its cut and starting positions, from which r²SCAN relaxed it, with its middle held.", "The remaining notes are on the crystal's structure and ground state.", "r²SCAN can choose the wrong magnetic order, or give one to a crystal that really has none."], "caution": "Some of these results are doubtful; see the notes after them.", "structure": {"cell": {"a": 3.802, "b": 4.105, "c": 13.09}, "sites": [["Ba", "4i", 0, 0, 0.3544], ["Cu", "2a", 0, 0, 0], ["O", "2d", 0.5, 0, 0.5], ["O", "4i", 0, 0, 0.1469]], "relaxed_in": "r²SCAN", "starting_structure": "a calculated one from the Materials Project", "slab": {"atoms": 72, "thickness_A": 16.7, "surface_cell": {"a": 7.12, "b": 10.64, "gamma": 104.8}}}, "values": {"surface_energy_J_per_m2": null, "ionisation_energy_eV": null, "electron_affinity_eV": null}, "ground_state": {"method": "r²SCAN", "program": "dft", "energy_above_hull_meV_per_atom": 0, "magnetic_order": "antiferromagnetic"}, "notes_on_the_results": {"notes": ["The slab, or the cell that it's set against, may not have kept the crystal's state of spins and orbitals, since the slab has under a quarter of that cell's gap. So its figures are unreliable, and none is given as a value.", "The remaining notes are on the crystal's structure and ground state.", "Without a U, the gap in r²SCAN of a compound with moments on an open d shell can be several times too narrow."], "on_the_method": {"known_error": "None applies, since it gives no value."}}, "run_times": {"this_property": ["The learned potential PET-OMat, first guess at the structure, which DFT may not use (12 atoms): 9 s on 4 vCPUs (AMD EPYC).", "The learned potential PET-OMat, screening and relaxations of candidate slabs, 3 runs (at most 96 atoms): from 44 s (1 face) to 3.1 min (12 faces) on 16 vCPUs (AMD EPYC), summing to 4.6 min.", "r²SCAN relaxation in a fixed cell, 8 runs (spin-polarised, cell with vacuum): from 91 s (24 atoms, 9 k-points, 3 steps) to 1.9 h (72 atoms, 24 k-points, 6 steps) on 16 vCPUs, summing to 4.0 h.", "r²SCAN single point, 10 runs: from 11 s (24 atoms, 84 k-points) to 4.7 min (24 atoms, 576 k-points, spin-polarised) on 16 vCPUs, summing to 13 min.", "r²SCAN single point, 3 runs (spin-polarised): from 37 s (12 atoms, 4×4×4 k-mesh) to 67 s (24 atoms, 9 k-points, cell with vacuum) on 4 vCPUs (AMD EPYC), summing to 2.4 min.", "r²SCAN single point (72 atoms, 48 k-points, spin-polarised, cell with vacuum): 25 min on 32 vCPUs (AMD EPYC).", "r²SCAN single point with band energies, 2 runs (spin-polarised, cell with vacuum): 2.8 min (36 atoms, 16 k-points, bands at 38 k-points) and 7.3 min (60 atoms, 9 k-points, bands at 20 k-points) on 16 vCPUs (Intel Xeon).", "r²SCAN single point with band energies (12 atoms, 36 k-points, bands at 1 k-point, spin-polarised): 35 s on 4 vCPUs (AMD EPYC).", "r²SCAN single point with band energies (72 atoms, 48 k-points, bands at 17 k-points, spin-polarised, cell with vacuum): 30 min on 32 vCPUs (AMD EPYC).", "HSE06 single point with band energies (12 atoms, 36 k-points, bands at 6 k-points, spin-polarised): 3.6 min on 16 vCPUs (AMD EPYC).", "HSE06 single point, 3 runs (cell with vacuum): from 15 min (24 atoms, 9 k-points, spin-polarised) to 23 min (48 atoms, 6 k-points) on 16 vCPUs, summing to 54 min.", "Together these used 115 vCPU-hours.", "These runs were for 3 cuts of its faces together."]}}